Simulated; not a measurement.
{"material": "amorphous Hf₅₉Y₃₁Ta₁₀ oxide", "nominal_atomic_percent": {"Hf": 20.38, "O": 65.46, "Ta": 3.45, "Y": 10.71}, "how_its_cells_were_made": "The learned potential PET-MAD-S 1.6 cooled 6 melts of about 99 atoms (starting temperature 4400 to 4500 K) at 96 to 290 K/ps, with its pressure corrected to DFT's, to 45% of their starting temperature, and then to 300 K in a few ps. VASP, in r²SCAN+rVV10 without spin, then relaxed each glass's atoms and volume at 0 K. Springs kept the hot anions from pairing. So fast a quench leaves more disorder than a real glass has, and the composition may really crystallise or unmix.", "cell": "Number 3 of 6. One cell's values scatter about the glass's.", "atoms_in_the_cell": {"Hf": 20, "O": 64, "Ta": 3, "Y": 11}, "structure": {"method": "A learned potential's quench, last relaxed in r²SCAN+rVV10 by our DFT code.", "cubic_cell_side_angstrom": 10.678, "positions_angstrom": {"Hf": [[7.14, 1.74, 3.8], [9.63, 0.05, 4.48], [10.4, 10.19, 1.35], [9.88, 6.96, 2.01], [4.92, 4.93, 9.36], [7.1, 5.26, 1.7], [6.25, 2.46, 6.83], [9.78, 2.91, 1.86], [7.51, 8.38, 4.25], [1.03, 10.44, 7.88], [0.52, 2.63, 9.59], [5.73, 7.07, 6.69], [4.72, 7.8, 1.54], [7.45, 7.69, 9.46], [4.51, 10.14, 6.16], [2.41, 2.6, 1.69], [8.29, 0.27, 8.99], [4.41, 0.23, 3.03], [2.19, 4.79, 7.02], [0.4, 7.5, 9.22]], "O": [[6.1, 1.19, 2.17], [3.44, 2.09, 3.47], [7.72, 6.93, 5.93], [3.82, 3.7, 0.67], [3.83, 3.28, 6.37], [7.79, 1.33, 7.31], [9.22, 6.79, 8.65], [4.46, 6.37, 10.58], [6.52, 4.21, 0.02], [2.41, 1.4, 9.44], [9.84, 4.94, 5.35], [9.31, 8.85, 5.11], [3.36, 9.46, 2.11], [8.88, 2.05, 4.75], [7.79, 3.54, 2.6], [8.1, 9.19, 8.3], [3.04, 4.11, 8.86], [5.78, 9.04, 2.88], [0.66, 10.47, 3.49], [10.19, 3.93, 8.47], [8.36, 6.2, 0.46], [2.83, 9.58, 8.58], [9.11, 0.97, 2.31], [10.25, 1.01, 8.7], [4.24, 8.85, 10.51], [4.13, 6.09, 7.8], [6.03, 8.83, 5.61], [4.94, 0.9, 7.54], [5.5, 5.74, 5.28], [3.91, 8.27, 6.76], [8.95, 9.93, 0.02], [0.38, 6.77, 3.82], [7.67, 3.91, 7.06], [0.23, 6.48, 0.3], [8.91, 8.8, 2.42], [2.64, 0.67, 6.78], [6.63, 8.11, 0.55], [5.4, 5.81, 2.44], [0.37, 8.7, 7.38], [0.68, 2.69, 3.16], [2.31, 7.06, 9.58], [9.28, 2.82, 10.62], [5.73, 8.24, 8.51], [6.21, 3.22, 4.86], [6.62, 5.95, 8.59], [10.13, 4.87, 2.5], [5.28, 2.95, 8.68], [0.66, 9.47, 9.91], [5.51, 0.8, 4.88], [3.77, 1.09, 1.16], [2.32, 4.49, 2.77], [7.99, 6.51, 3.22], [1.03, 3.67, 0.57], [1.47, 2.79, 7.66], [0.93, 1.12, 0.93], [0.06, 0.64, 6.09], [7.65, 10.45, 4.0], [0.93, 6.15, 7.57], [0.67, 8.5, 1.76], [2.41, 5.59, 5.1], [6.77, 0.63, 10.21], [3.23, 10.13, 4.58], [3.02, 6.98, 2.24], [1.17, 3.51, 5.47]], "Ta": [[3.81, 7.97, 8.8], [3.4, 2.19, 7.95], [0.8, 4.77, 4.03]], "Y": [[7.66, 4.94, 4.96], [4.17, 4.52, 4.13], [1.97, 8.42, 3.51], [7.28, 10.05, 1.42], [9.84, 2.79, 6.63], [2.35, 5.61, 0.68], [8.41, 4.68, 9.29], [5.51, 2.21, 0.26], [1.83, 1.41, 4.83], [2.61, 10.21, 0.09], [9.91, 7.08, 6.33]]}}, "density": {"method": "The volume that VASP's r²SCAN+rVV10 gave after the learned potential's quench.", "known_error": "It was 4% from the measured density (root mean square) in 45 oxide glasses and dense films.", "g_per_cm3": 8.34}, "thermal_conductivity": {"method": "Calculated by the harmonic theory of Allen and Feldman, in r²SCAN+rVV10 without spin, by our plane-wave PAW DFT code. That relaxed the cell's atoms again at its volume, to 0.003 eV/Å, and found its force constants by perturbation theory, at 500 eV and Γ. They were interpolated to 4×4×4 wavevectors, with the long-ranged forces of the Born charges. A mode's diffusivity sums its couplings to the others by the heat flux, and we gave that sum's delta function a Gaussian's standard deviation of 1.1 meV, which is four spacings of the lower half of the modes. The modes have Bose–Einstein statistics, and the structure is frozen at every temperature. Anharmonicity, the long free paths of sound waves, any electrons' heat and a film's interfaces are left out.", "known_error": "It usually reads low, and it failed its check on films. For about 55 bulk oxide glasses at room temperature, it gave a median 0.8 of the measured value, and 0.65 to 1.1 for eight in ten. About a quarter of those were measured as diffusivities, which we multiplied by our own heat capacities. For 19 oxide and nitride films the median was 0.8 too, but that range was 0.5 to 1.6, and it predicted the changes between one laboratory's films no better than assuming none. In–Zn and In–Ga–Zn oxides read 0.45 to 0.75, and no oxide of Hf or Zr could be checked. Other temperatures are nearly unchecked, and the cold values can be much lower still, as Si₃N₄'s was at 100 K.", "cautions": ["Some of these results are doubtful; see the notes after them."], "at_300_k_w_per_m_k": 0.879, "along_x_y_and_z_at_300_k_w_per_m_k": [0.913, 0.884, 0.839], "by_temperature_w_per_m_k": {"100 K": 0.434, "150 K": 0.602, "200 K": 0.727, "250 K": 0.816, "300 K": 0.879, "400 K": 0.956, "500 K": 0.999, "600 K": 1.02}, "notes_on_the_results": {"cautions": ["In this cell, some interpolated modes away from Γ are imaginary, and are left out.", "In this cell, halving or doubling the Gaussian changes the value at 100 K by 12%."]}}, "dielectric_response": {"method": "Perturbation theory in r²SCAN+rVV10 by our DFT code, on a shifted 2×2×2 mesh, with the ions' part from the harmonic modes at Γ. One soft mode can dominate that part in a cell.", "known_error": "These weren't themselves checked against measurements. In 356 oxide cells both constants were a median 2% above those of a method in VASP, whose static constant erred by about 25% against measured oxides. That one was 1.6 to 1.8 times too high for five of nine films with much La or Zr, and only 0.4 to 0.6 of the four highest measured constants, those of Nb₂O₅, SrTa₂O₆, LaLuO₃ and a bismuth borate.", "electronic_dielectric_constant": 4.39, "static_dielectric_constant": 22.1, "mean_born_charges_e": {"Hf": 4.84, "O": -2.46, "Ta": 5.72, "Y": 3.95}}, "notes_on_the_results": {"remarks": ["1 of the 6 melts showed Bragg peaks at first, and ended amorphous only when cooled again, faster."]}, "run_times": ["r²SCAN+rVV10 relaxation, perturbation theory with a field and Allen–Feldman sums in our DFT code (98 atoms): 675 s on 16 vCPUs (AMD EPYC)."]}